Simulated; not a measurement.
{"formula": "SrCa(O2)2", "space_group": "C2/m", "property": "point defect", "of": {"defect": "Ca vacancy"}, "method": {"name": "r²SCAN supercell at one k-point, searched from several starting structures in PBEsol, corrected for its size, and set against HSE06's band edges", "program": "VASP 6.6.1, with our DFT code for the band edges and the permittivity, and pydefect 0.10.1 for the correction"}, "notes": ["Charges from +2 to −2 were calculated, in a supercell of 54 atoms whose images lie 9.5 Å apart. There, at one mean-value k-point, away from Γ, VASP relaxed eleven defect structures with PBEsol, and then, with r²SCAN, the best at each charge that the defect held. A relaxation stops, often at its first step in the second functional, once it is predicted to gain under 4 meV more in the first or 8 meV in the second, and that gain is counted. One that runs out of steps may have up to 50 meV left. The size correction (after Kumagai and Oba) uses a static permittivity of 8.8 to 13.1 by axis.", "The remaining notes are on the crystal's structure and ground state.", "The gap in r²SCAN is typically 20 to 30% too narrow, by our tests."], "caution": "Some of these results are doubtful; see the notes after them.", "structure": {"cell": {"a": 6.164, "b": 4.777, "c": 5.591, "beta": 92.58}, "sites": [["Sr", "2a", 0, 0, 0], ["Ca", "2d", 0, 0.5, 0.5], ["O", "4i", 0.1102, 0, 0.452], ["O", "4i", 0.4127, 0, 0.0882]], "relaxed_in": "r²SCAN", "starting_structure": "a calculated one from the Open Quantum Materials Database"}, "values": {"stable_charges": null, "transition_levels": null, "formation_energy_with_fermi_level_at_valence_band_top_eV": null, "formation_energy_with_fermi_level_in_mid_gap_eV": null}, "ground_state": {"method": "r²SCAN", "program": "our DFT code", "energy_above_hull_meV_per_atom": 37, "magnetic_order": "none"}, "notes_on_the_results": {"notes": ["The band edges are HSE06's, by our DFT code, 4.4 eV apart. Aligned by the mean electrostatic potential, HSE06's valence-band top lies 0.79 eV below r²SCAN's, and its conduction-band bottom 0.71 eV above r²SCAN's, whose gap is 2.90 eV with the supercell's settings. Unless it is said below, a deep level stays put while those edges move, so its depth changes by that edge's shift.", "The defect's levels aren't settled, since the perfect crystal itself gains by the distortion that the defect sets off.", "What follows is what came out all the same, and none of it is settled. Started from the distortion around one of the defect's states, the perfect supercell falls by 0.59 eV in PBEsol, and each state's energy may hold a gain of that kind. As the Fermi level rises through the gap, the defect's charge goes from 0 to −1, then −2. (0/−1) isn't settled: at a charge of 0, a further hole may well be held like the one before it, but this method can't show by how much. (−1/−2) isn't settled: at a charge of −1, its hole might trap itself in so polar a crystal, and no distortion that would trap it was calculated. It isn't known whether the defect can turn positive.", "At a charge of −2, its 8 nearest O (at first 2.34 to 2.50 Å away) move by 0.2 to 0.8 Å outwards.", "Formation energy, not settled: −2.00 eV with the Fermi level in mid-gap (1.94 eV or less at the valence-band top and −6.40 eV at the conduction-band bottom), with a chemical potential, counted from the element at 0 K, of −6.39 eV for Ca, in equilibrium with solid CaO₂ from OQMD and solid CaO from the Materials Project. By these energies the crystal can't form from O₂ at 1000 K and 1 bar (−1.10 eV for O), so, of the growths that its competing phases allow, the one that needs the least of that gas is taken, whether or not it is the best. Where the energy is below zero, the defect would form until it had moved the Fermi level. These energies put the crystal 37 meV per atom above its competing phases of other formulas, so it is taken as level with them, which narrows the chemical potentials' range or fixes them.", "These further numbers aren't settled. A state at a charge of −1 isn't counted, since a carrier might trap itself more deeply. If it is counted, then by r²SCAN's own states, at 0, −1 and −2, (0/−1) lies 0.16 eV inside the valence band, and (−1/−2) lies 0.17 eV above the valence-band top. A carrier in a wide orbital is counted from its band edge there, and moves with it from r²SCAN to HSE06. The energy of so spread a hole depends on the cell. At its one k-point, the perfect crystal's highest filled level lies 0.14 eV below the valence-band top.", "The remaining notes are on the crystal's structure and ground state.", "Another structure of this formula, one from OQMD in space group C2, lies 19 meV per atom below the crystal."], "on_the_method": {"known_error": "This sort of defect wasn't checked systematically, but donors' levels deeper than 0.1 eV were 0.4 eV from measured ones on average, and anion vacancies' 0.6 eV; formation energies were 0.5 eV off for Schottky and Frenkel pairs, nearly all in halides, and a like calculation of neutral oxygen vacancies was 0.8 eV off."}}, "run_times": {"this_property": ["Our DFT code, r²SCAN single point (6 atoms, 100 k-points): 6 s on 4 vCPUs (Intel Xeon).", "Our DFT code, HSE06 single point with band energies (6 atoms, 108 k-points, bands at 3 k-points): 23 s on 16 vCPUs (AMD EPYC).", "Our DFT code, r²SCAN single point with band energies (6 atoms, 216 k-points, bands at 4 k-points): 9 s on 4 vCPUs (Intel Xeon).", "Our DFT code, r²SCAN DFPT Γ-point phonons, permittivity and Born charges with their ground state (6 atoms, 196 k-points, further k-points of its own for the field's response): 18 s on 16 vCPUs (Intel Xeon).", "pydefect, finite-size charge corrections, 11 runs: 2 to 3 s each on 4 vCPUs (AMD EPYC), summing to 25 s.", "Its runs, timed or not, include those on the perfect crystal, and any on an element, but not those behind its hull of competing phases."]}}